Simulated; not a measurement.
{"formula": "Tl2CaMnCl6", "space_group": "R-3", "property": "refractive index and optical absorption", "method": {"name": "r²SCAN+U+rVV10 by independent particles, moved to HSE06's gap, without excitons, local fields, phonons or spin–orbit coupling", "program": "dft", "known_error": "We have no test on magnets, and in our tests on 54 other crystals with direct gaps over 1.2 eV, it missed the refractive index measured below the gap by 3% on average."}, "notes": ["In a magnet one shift for all transitions is crude, and those within an ion's own shell, which colour many such crystals, are missing. If p, d or f levels of Tl form a band edge, spin–orbit coupling mixes them, which can brighten a weak or forbidden transition, though not one that parity forbids.", "Spin–orbit coupling, which is left out, narrows the band gap by an estimated 0.34 eV, and may move the onsets by as much.", "The onsets share the error of HSE06's gap. In our tests on 44 magnetic insulators of 3d metals, HSE06 missed the measured gap, mostly an edge of absorption, by 0.7 eV on average, and was usually too wide.", "The remaining notes are on the crystal's structure and ground state.", "In our tests on five chlorides and bromides, the gap in r²SCAN with a U was up to 1.5 eV too narrow.", "With spin–orbit coupling a gap in r²SCAN+U+rVV10 is usually too narrow, so it needn't be nearer the real one than the gap without.", "r²SCAN+U+rVV10 can choose the wrong magnetic order, or give one to a crystal that really has none."], "structure": {"cell": {"a": 7.323, "c": 17.309}, "sites": [["Tl", "6c", 0, 0, 0.2566], ["Ca", "3a", 0, 0, 0], ["Mn", "3b", 0, 0, 0.5], ["Cl", "18f", 0.0146, 0.442, 0.2491]], "relaxed_in": "r²SCAN+U+rVV10 (U = 1.7 eV on Mn)", "starting_structure": "a calculated one from the Alexandria database"}, "values": {"refractive_index_at_long_wavelengths": 1.89, "electronic_permittivity": 3.57, "refractive_index_at_589_nm": 1.93, "refractive_index_at_589_nm_by_polarisation": {"across c": 1.94, "along c": 1.92}, "birefringence_at_long_wavelengths": 0.024, "birefringence_at_589_nm": 0.025, "abbe_number": 30, "onset_of_direct_absorption_at_1_per_μm_eV": 5.28, "onset_above_band_gap_eV": 0.13, "onset_of_direct_absorption_at_10_per_μm_eV": 5.57, "direct_absorption_at_589_nm_per_μm": 0, "efficiency_of_an_ideal_solar_cell_0.5_μm_thick_by_direct_absorption_percent": 0.0}, "ground_state": {"method": "r²SCAN+U+rVV10", "program": "dft", "energy_above_hull_meV_per_atom": 19, "magnetic_order": "antiferromagnetic"}, "notes_on_the_results": {"notes": ["Every transition is moved up by 0.74 eV, which makes the least direct gap 5.17 eV, as in HSE06. The band gap in HSE06 is 5.15 eV, and without phonons nothing is absorbed between the two.", "The transition across r²SCAN+U+rVV10's least direct gap is forbidden or nearly so: its Kane energy 2|p|²/m is under 0.01 eV. The first transition at that point whose mean Kane energy is 1 eV or more lies 0.34 eV higher.", "The polarisations' onsets lie close together: their spread, from where one reaches 1 per μm to where all do, is 0.01 eV.", "Up to 12 eV, the mean ε₂, smoothed by 0.1 eV, has peaks of 7.0 at 6.8 eV, 4.7 at 8.5 eV and 3.2 at 10.8 eV.", "The remaining notes are on the crystal's structure and ground state.", "The spins lie 7.2 Å or more apart and hardly couple, so they would be paramagnetic at all but the lowest temperatures."]}, "run_times": {"this_property": ["HSE06 single point with band energies (20 atoms, 16 k-points, bands at 3 k-points, spin-polarised): 1.9 min on 16 vCPUs (Intel Xeon).", "r²SCAN+U+rVV10 single point with independent-particle optics (20 atoms, 81 k-points, 209 bands, k·p interpolation between the k-points, spin-polarised): 36 s on 16 vCPUs (AMD EPYC).", "r²SCAN+U+rVV10 single point with independent-particle optics (20 atoms, 81 k-points, 1 k-point for the optics, 68 empty bands, spin-polarised): 21 s on 16 vCPUs (AMD EPYC).", "Together these used 45 vCPU-minutes."]}}